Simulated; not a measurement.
{"formula": "YCrO4", "space_group": "I4_122", "property": "a first look at the mean thermal expansion and, from orthorhombic up, each axis's", "method": {"name": "quasi-harmonic phonons in a learned potential, starting from the crystal as relaxed in r²SCAN+U (U = 1 eV on Cr)", "program": "the learned potential PET-OMat", "settings": {"potential": "PET-OMat"}, "run_in": "PET-OMat", "by_quantity": ["bulk modulus: PET-OMat, Reuss's bound at 300 K, on a structure that the potential relaxed and DFT didn't", "Grüneisen parameter: PET-OMat, quasi-harmonic to first order, on a structure that the potential relaxed and DFT didn't, at 300 K", "heat capacity: PET-OMat, quasi-harmonic to first order, at constant pressure, on a structure that the potential relaxed and DFT didn't, at 300 K", "linear thermal expansion: PET-OMat, quasi-harmonic to first order, on a structure that the potential relaxed and DFT didn't, at 300 K; a mean over directions", "mean linear thermal expansion: PET-OMat, quasi-harmonic to first order, on a structure that the potential relaxed and DFT didn't; a mean over directions"], "in_general": "The potential, not DFT, relaxes the crystal, whose phonons are calculated with it pulled and pushed. Grüneisen's relation gives the expansion, at the volume of 0 K. A potential's phonons can change erratically with strain. Which axis expands most is often wrong. The potential gives the forces and stresses. Our own scripts relax the crystal and take its compliance and force constants by finite differences, phonopy interpolates those, and the scripts sum over the modes.", "caveats": ["This first-order formula was chosen here over the full quasi-harmonic one because it matched measured expansions better, and this crystal may have been among those compared."]}, "caution": "Some of these results are doubtful; see the notes after them.", "values": {"mean_linear_thermal_expansion_at_300_K_by_a_learned_potential_in_10⁻⁶/K": 4.9, "mean_linear_thermal_expansion_from_300_to_1000_K_by_a_learned_potential_in_10⁻⁶/K": 6.0, "mean_Grüneisen_parameter_at_300_K_by_a_learned_potential": 0.72, "thermal_pressure_coefficient_at_300_K_by_a_learned_potential_in_MPa/K": 1.69, "Reuss_bulk_modulus_at_300_K_by_a_learned_potential_in_GPa": "113.8 (and 117.7 at 0 K without vibrations)", "heat_capacity_at_constant_pressure_at_300_K_by_a_learned_potential_in_J/(K·mol_of_atoms)": 19.3, "thermal_expansion_along_a_at_300_K_by_a_learned_potential_in_10⁻⁶/K": 2.5, "thermal_expansion_along_b_at_300_K_by_a_learned_potential_in_10⁻⁶/K": 2.5, "thermal_expansion_along_c_at_300_K_by_a_learned_potential_in_10⁻⁶/K": 9.7}, "structure": {"cell": {"a": 7.114, "c": 6.245}, "sites": [["Y", "4a", 0, 0, 0], ["Cr", "4b", 0, 0, 0.5], ["O", "16g", 0.0049, 0.6829, 0.9237]], "relaxed_in": "r²SCAN+U (U = 1 eV on Cr)", "starting_structure": "a measured one from the Crystallography Open Database"}, "notes_on_the_results": {"notes": ["Thermal expansion, quasi-harmonic to first order, in the learned potential PET-OMat, which learned PBE. The potential itself relaxed the crystal, to 13.53 Å³ per atom and space group I4_1/amd, and every value here is for that structure, which DFT didn't relax. The phonons are on a dense mesh, with the crystal pulled and pushed a little. The axes are those of its cell in I4_1/amd, with a = 7.18 and c = 6.30 Å. The values along them are very unsure: the length of our pulls alone can part two equivalent directions by 10 × 10⁻⁶/K, as it did when hcp Zr was treated as orthorhombic. It leaves out electrons, spins, defects, melting and other changes of phase, and any anharmonicity beyond the modes' shift with strain. PET-OMat learned the oxides and fluorides of Cr with a Hubbard U. PET-OMat takes no spins as input, and learned mostly from parallel ones.", "Structure as PET-OMat, and not DFT, relaxed it: {\"group\": \"I4_1/amd\", \"origin\": 2, \"cell\": {\"a\": 7.182, \"c\": 6.296}, \"sites\": [[\"Y\", \"4a\", 0, 0.75, 0.125], [\"Cr\", \"4b\", 0, 0.25, 0.375], [\"O\", \"16h\", 0, 0.0677, 0.1984]]} Neighbours: Y has 8 O (4 at 2.33 and 4 at 2.42 Å). Cr has 4 O at 1.72 Å [CrO₄ tetrahedron, angles 99 to 115°]. O has 1 Cr at 1.72 Å and 2 Y at 2.33 and 2.42 Å. The shortest Y–Cr distance is 3.15 Å, Y–Y 3.92 Å and Cr–Cr 3.92 Å.", "At 300 K the mean linear coefficient is 4.9 × 10⁻⁶/K: 2.5 across c and 9.7 along c. The mean coefficient is 2.1 at 100 K, 3.9 at 200 K, 5.5 at 400 K, 5.9 at 500 K, 6.2 at 700 K, 6.5 at 1000 K and 6.6 at 1300 K, and averages 6.0 from 300 to 1000 K. The modes and the stiffness are kept as at 0 K, so a real crystal's coefficient usually rises further when hot.", "At 300 K the coefficient is the mean Grüneisen parameter, 0.72, times the heat capacity, 2.35 J/(K cm³), over three times the bulk modulus, 114.8 GPa by Reuss's bound, all at the volume that zero-point motion gives at 0 K. The first two multiply to the thermal pressure coefficient, by which the pressure rises at fixed volume: 1.69 MPa/K.", "The lowest third of the modes, at 142 cm⁻¹ on average and with 46% of their kinetic energy on O, have a Grüneisen parameter of 0.45, and add 1.3 × 10⁻⁶/K to the mean coefficient. For the middle third (263 cm⁻¹, 73% on O) those are 0.94 and 2.4, and for the highest (656 cm⁻¹, 80% on O) 0.87 and 1.2.", "If the cell were held, the thermal pressure would grow by 1.40 across c and 3.08 along c, in MPa/K. The compliances that turn that into strain, at the volume of 0 K, are S₁₁ + S₁₂ = 5.05, S₁₃ = −1.46 and S₃₃ = 4.47 per TPa.", "Zero-point motion changes the static crystal's volume by +0.57%, and warming to 300 K by a further +0.25%. That takes the bulk modulus from the static crystal's 117.7 GPa to 113.8. The heat capacity at 300 K is 19.2 J/(K·mol of atoms) at constant volume, and 19.3 at constant pressure."], "on_the_method": {"caveats": ["The phonons are on a dense mesh, with the crystal pulled and pushed a little. The axes are those of its cell in I4_1/amd, with a = 7.18 and c = 6.30 Å. The values along them are very unsure: the length of our pulls alone can part two equivalent directions by 10 × 10⁻⁶/K, as it did when hcp Zr was treated as orthorhombic. It leaves out electrons, spins, defects, melting and other changes of phase, and any anharmonicity beyond the modes' shift with strain."]}}, "run_times": {"this_calculation": ["The learned potential PET-OMat, relaxation (12 atoms): 10 s on 4 vCPUs (Intel Xeon).", "The learned potential PET-OMat, relaxation, and quasi-harmonic phonons in supercells (12-atom unit cell): 57 s on 4 vCPUs (Intel Xeon).", "Together these used 4.5 vCPU-minutes."]}}